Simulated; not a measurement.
{"formula": "RbVO3", "space_group": "Pbcm", "property": "relaxed structure and formation energy", "method": {"name": "r²SCAN", "program": "dft", "known_error": "On oxides and halides in our tests, it missed measured formation enthalpies by 0.07 eV per atom and volumes by 1% on average. Its competing phases and elements may have used any of our builds. Put on one zero, their energies agreed within 0.13 meV per atom in nine of ten, but about one magnetic run in fifty ended in another state."}, "notes": ["A learned potential took the relaxation's first steps, and DFT finished it. No distortion of lower symmetry was looked for, except any that an order of spins or orbitals brings, so the crystal may be unstable against one.", "The hull is built from a list of measured and predicted phases of these elements, in the same method. Most of those were relaxed by a learned potential and then loosely by DFT, which in a few left the potential's cell as it was.", "In our tests the cohesive energies of 22 transition metals missed by 0.4 eV per atom on average, and a compound carries its elements' errors in proportion.", "A label such as O1 counts that element's sites, in the structure's order.", "The formation energy is relative to bcc Rb, bcc V and O₂ molecules.", "In a chromate or an alkali metal's vanadate, the gap in r²SCAN can be too wide, as four were by 15 to 23% in our tests."], "structure": {"cell": {"a": 5.303, "b": 11.381, "c": 5.702}, "sites": [["Rb", "4d", 0.068, 0.1009, 0.25], ["V", "4d", 0.4666, 0.8346, 0.25], ["O", "4c", 0.4318, 0.25, 0], ["O", "4d", 0.1579, 0.8497, 0.25], ["O", "4d", 0.3975, 0.4633, 0.25]], "relaxed_in": "r²SCAN", "before_relaxation": {"source": "a measured one from the Crystallography Open Database", "space_group": "Pbcm", "cell": {"a": 5.261, "b": 11.425, "c": 5.715}, "sites": [["Rb", "4d", 0.0695, 0.1019, 0.25], ["V", "4d", 0.466, 0.8339, 0.25], ["O", "4c", 0.4318, 0.25, 0], ["O", "4d", 0.1568, 0.8505, 0.25], ["O", "4d", 0.3978, 0.4615, 0.25]]}}, "values": {"formation_energy_eV_per_atom": -2.543, "energy_above_hull_meV_per_atom": 0, "cohesive_energy_eV_per_atom": 5.33, "band_gap_eV": 3.45, "gap_is_direct": false, "least_direct_gap_eV": 3.48, "density_g_per_cm3": 3.56, "volume_Å3_per_atom": 17.21, "magnetic_order": "none", "dimensions_of_bonding": 3, "is_polar": false, "nearest_neighbours_Å": {"V–O": 1.63, "Rb–O": 2.9}, "neighbours": {"Rb": "10 O at 2.90 to 3.42 Å [2 more O at 4.04 Å]", "V": "4 O (1 at 1.63, 1 at 1.65 and 2 at 1.80 Å) [VO₄ tetrahedron, uneven bonds, angles 105 to 111°]", "O1": "2 V at 1.80 Å (145° apart) and 2 Rb at 2.94 Å", "O2": "1 V at 1.65 Å and 4 Rb (1 at 2.90, 1 at 3.07 and 2 at 3.14 Å)", "O3": "1 V at 1.63 Å and 4 Rb (1 at 2.92, 1 at 3.24 and 2 at 3.42 Å)"}, "shortest_distances_of_other_pairs_Å": {"V–V": 3.44, "Rb–V": 3.63, "Rb–Rb": 3.73}, "lowest_mixture_of_other_formulas": [{"formula": "Rb3V5O14", "space_group": "P31m", "share_of_atoms": 0.55, "formation_energy_eV_per_atom": -2.55, "structure_is_from": "the Materials Project"}, {"formula": "Rb5V3O10", "space_group": "P4_12_12", "share_of_atoms": 0.45, "formation_energy_eV_per_atom": -2.49, "structure_is_from": "the Materials Project"}], "energy_above_that_mixture_meV_per_atom": -20}, "measured": ["Measured at an unlisted temperature: a = 5.261 Å, b = 11.425 Å and c = 5.715 Å (Hawthorne and Calvo, Journal of Solid State Chemistry 22, 157, 1977; COD 1527492). The relaxed volume is 0.2% larger. In the measured cell, the relaxed fractional coordinates put every atom within 0.03 Å of its measured place.", "The measured quadrupole coupling of its Rb atoms is 9.69 MHz, for ⁸⁷Rb, by nuclear magnetic resonance, on a single crystal (quoted by Bräuniger, Molecules, 2024).", "The measured asymmetry of the field gradient of its Rb atoms is 0.748, by nuclear magnetic resonance, on a single crystal (quoted by Bräuniger, Molecules, 2024).", "Measured: band gap 3.1 eV (powder, 295 K, diffuse reflectance).", "Measured: volume 17.18 Å³/atom (diffraction)."], "notes_on_the_results": {"notes": ["Through its 4 O, V shares corners with 2 V (V–O–V 145°). That count leaves out Rb.", "Learned potentials relaxed some other structures of this formula and put them higher, and DFT didn't calculate them, so one may still be lower. The nearest are in space groups C2/c and Pnma, and are estimated to lie about 25 and 40 meV per atom higher.", "The relaxed crystal is itself among the listed phases, one from the Materials Project, and the Materials Project or the COD lists a sample in its space group.", "No moments survive from a start with parallel spins.", "The band gap is indirect, from a point near k = (0.5, 0, 0.37) to the zone-boundary point k = (0.5, 0, 0). The least direct gap lies at the zone-boundary point k = (0.5, 0, 0). Here k is in the reciprocal axes of the conventional cell."]}, "run_times": {"relaxation_and_ground_state": ["r²SCAN single point, 2 runs (20 atoms): 13 s (24 k-points, spin-polarised) and 22 s (120 k-points) on 4 vCPUs (AMD EPYC).", "r²SCAN relaxation (20 atoms, 24 k-points, 7 steps): 15 s on 4 vCPUs (AMD EPYC).", "r²SCAN single point with band energies (20 atoms, 24 k-points, bands at 57 k-points): 9 s on 16 vCPUs (AMD EPYC).", "r²SCAN single point with band energies (20 atoms, 24 k-points, bands at 12 k-points): 15 s on 4 vCPUs (AMD EPYC).", "Together these used 6.7 vCPU-minutes."]}}